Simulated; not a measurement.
{"formula": "Dy2ReC2", "space_group": "Pnma", "property": "electric field gradients and quadrupole couplings", "method": {"name": "r²SCAN", "program": "our DFT code", "known_error": "In our tests on 74 crystals, 83 quadrupole couplings of various elements lay typically 10% from the measured ones, and within 25% four times in five, though small ones can be far off."}, "notes": ["The gradients are for atoms at rest. Vzz is the tensor's principal value of largest size. A coupling is the size of eQVzz/h, for the isotope's tabulated quadrupole moment Q (Stone, IAEA, INDC(NDS)-0833, 2021). A site's number counts its element's sites in the structure's order. The gradients are calculated with harder PAW data than usual, which can change the gradients at elements other than Re by about a tenth.", "Spin–orbit coupling is left out, which can move the gradients at and beside Re. In our tests it moved some heavy elements' by next to nothing, and Bi's in Bi₂Se₃ by over half.", "In our tests on five metals of lanthanides with 4f in the core, each relaxed in both codes, our DFT code's and VASP's gradients at atoms other than the lanthanide and Pt differed by up to a quarter, and small ones and their asymmetries by more.", "Any hyperfine field from the 4f moments of Dy is left out.", "The remaining notes are on the crystal's structure and ground state.", "Dy is calculated as trivalent, with its 4f electrons held in the core, so their moment and levels are left out. Its PAW file is pslibrary's, regenerated with an added f projector that was set by agreement with VASP.", "The ground state's values with spin–orbit coupling are our DFT code's without it, plus the changes that VASP finds in r²SCAN, since our DFT code can't add it with our PAW files that hold 4f electrons in the core."], "caution": "Some of these results are doubtful; see the notes after them.", "structure": {"cell": {"a": 6.548, "b": 5.106, "c": 9.846}, "sites": [["Dy", "4c", 0.0324, 0.25, 0.2157], ["Dy", "4c", 0.1805, 0.25, 0.5558], ["Re", "4c", 0.2217, 0.25, 0.865], ["C", "4c", 0.321, 0.25, 0.0474], ["C", "4c", 0.4546, 0.25, 0.741]], "relaxed_in": "r²SCAN", "starting_structure": "a calculated one from the Materials Project"}, "values": {"sites": {"Dy1": {"Vzz_1e21_V_per_m2": null}, "Dy2": {"Vzz_1e21_V_per_m2": null}, "Re": {"Vzz_1e21_V_per_m2": -45.4, "asymmetry": 0.73, "Vzz_axis": "at 22° to its shortest bond (to C)", "isotope": "187Re", "quadrupole_coupling_size_MHz": 2129, "highest_NQR_line_MHz": 589}, "C1": {"Vzz_1e21_V_per_m2": -2.57, "asymmetry": 0.45}, "C2": {"Vzz_1e21_V_per_m2": -2.82, "asymmetry": 0.82}}}, "ground_state": {"method": "r²SCAN", "program": "our DFT code", "energy_above_hull_meV_per_atom": 0, "magnetic_order_without_4f_moments": "none"}, "notes_on_the_results": {"notes": ["In 10²¹ V/m², Vzz comes out as +19.2 (asymmetry 0.68) at Dy1 and +8.82 (asymmetry 0.24) at Dy2. That isn't given as a value, since the 4f electrons are frozen as a round shell, which leaves out their own gradient.", "By Löwdin's projections, Re's d orbitals hold 5.71 electrons, and dxy + dx²−y² − (dxz + dyz)/2 − dz² is +0.26, with z along the axis of Vzz. These counts move charge from anions to cations, so they compare only between sites with like neighbours, and to about 0.03 electron. A positive imbalance makes Vzz more positive, but uneven p orbitals, which aren't counted, often outweigh it.", "At C1 and C2, a coarser mesh of k-points may change the gradient by up to a quarter, or by 0.04 × 10²¹ V/m² where it is small.", "Where the asymmetry is near 1, Vzz's sign and axis say little."]}, "run_times": {"this_property": ["Our DFT code, r²SCAN single point with electric field gradients, 2 runs (20 atoms, 800 eV cutoff): 36 s (280 k-points) and 73 s (600 k-points) on 16 vCPUs (AMD EPYC).", "Our DFT code, r²SCAN single point (20 atoms, 280 k-points): 19 s on 16 vCPUs (AMD EPYC).", "Together these used 34 vCPU-minutes."]}}